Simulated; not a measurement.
{"formula": "Ba4Nb2O9", "space_group": "P-3m1", "property": "shifts of the vibrations at Γ with pressure", "method": {"name": "harmonic modes at Γ, from force constants by perturbation theory in r²SCAN, in cells with 2% less and more volume, with the shape and atoms relaxed", "program": "The DFT code, with our own scripts for the modes and their slopes", "known_error": "In our tests on 14 insulators without moments, half of 62 measured slopes, all under 10 cm⁻¹ per GPa, were met within 0.4, and nine in ten within 1.1."}, "notes": ["A Grüneisen parameter is −d ln ν/d ln V, and a slope is that times the frequency over the bulk modulus, both at zero pressure and 0 K.", "A line whose frequency is imaginary or zero is given no shift.", "In our tests, two codes' Grüneisen parameters differed by up to 0.15 for lines above 170 cm⁻¹, and mostly by up to 0.4 for those from 90 to 150, and none under 90 was compared. For a line near 90 cm⁻¹ that pressure softens fast, they were −5.9 and −4.4.", "Polar modes are taken at their transverse frequencies.", "A negative frequency is an imaginary one.", "The remaining notes are on the crystal's structure and ground state.", "In a wide-gap oxide of Ti, V, Nb, Ta, Mo or W, the gap in r²SCAN is typically 0 to 15% below the measured edge of absorption, by our tests."], "caution": "Some of these results are doubtful; see the notes after them.", "structure": {"cell": {"a": 5.941, "c": 8.32}, "sites": [["Ba", "1a", 0, 0, 0], ["Ba", "1b", 0, 0, 0.5], ["Ba", "2d", "1/3", "2/3", 0.2539], ["Nb", "2d", "1/3", "2/3", 0.8375], ["O", "3e", 0.5, 0, 0], ["O", "6i", 0.1747, 0.8253, 0.7251]], "relaxed_in": "r²SCAN", "starting_structure": "a calculated one from the Materials Project"}, "values": {"highest_mode_slope_cm-1_per_GPa": null, "highest_mode_gruneisen_parameter": null, "least_gruneisen_parameter_of_modes_from_50_cm-1": null, "modes": [{"frequency_cm-1": -96, "symmetry": "A1u", "allowed_in": "neither Raman nor infrared", "gruneisen_parameter": null, "slope_cm-1_per_GPa": null, "kinetic_energy_and_motion": "O 100%"}, {"frequency_cm-1": -70, "symmetry": "Eu", "allowed_in": "infrared", "gruneisen_parameter": null, "slope_cm-1_per_GPa": null, "kinetic_energy_and_motion": "O 86%"}, {"frequency_cm-1": 52, "symmetry": "A2g", "allowed_in": "neither Raman nor infrared", "gruneisen_parameter": null, "slope_cm-1_per_GPa": null, "kinetic_energy_and_motion": "O 100%"}, {"frequency_cm-1": 74, "symmetry": "Eg", "allowed_in": "Raman", "gruneisen_parameter": null, "slope_cm-1_per_GPa": null, "kinetic_energy_and_motion": "Ba 90%"}, {"frequency_cm-1": 96, "symmetry": "Eu", "allowed_in": "infrared", "gruneisen_parameter": null, "slope_cm-1_per_GPa": null, "kinetic_energy_and_motion": "Ba 92%"}, {"frequency_cm-1": 98, "symmetry": "A2u", "allowed_in": "infrared", "gruneisen_parameter": null, "slope_cm-1_per_GPa": null, "kinetic_energy_and_motion": "Ba 93%"}, {"frequency_cm-1": 101, "symmetry": "Eu", "allowed_in": "infrared", "gruneisen_parameter": null, "slope_cm-1_per_GPa": null, "kinetic_energy_and_motion": "Ba 90%"}, {"frequency_cm-1": 104, "symmetry": "A1g", "allowed_in": "Raman", "gruneisen_parameter": null, "slope_cm-1_per_GPa": null, "kinetic_energy_and_motion": "Ba 95%"}, {"frequency_cm-1": 112, "symmetry": "Eg", "allowed_in": "Raman", "gruneisen_parameter": null, "slope_cm-1_per_GPa": null, "kinetic_energy_and_motion": "O 73%, Nb 19%"}, {"frequency_cm-1": 129, "symmetry": "A2u", "allowed_in": "infrared", "gruneisen_parameter": null, "slope_cm-1_per_GPa": null, "kinetic_energy_and_motion": "Ba 86%"}, {"frequency_cm-1": 133, "symmetry": "Eu", "allowed_in": "infrared", "gruneisen_parameter": null, "slope_cm-1_per_GPa": null, "kinetic_energy_and_motion": "O 85%"}, {"frequency_cm-1": 165, "symmetry": "Eu", "allowed_in": "infrared", "gruneisen_parameter": null, "slope_cm-1_per_GPa": null, "kinetic_energy_and_motion": "Nb 44%, O 31%, Ba 25%"}, {"frequency_cm-1": 167, "symmetry": "A2u", "allowed_in": "infrared", "gruneisen_parameter": null, "slope_cm-1_per_GPa": null, "kinetic_energy_and_motion": "Ba 55%, O 25%, Nb 20%"}, {"frequency_cm-1": 228, "symmetry": "A1u", "allowed_in": "neither Raman nor infrared", "gruneisen_parameter": null, "slope_cm-1_per_GPa": null, "kinetic_energy_and_motion": "O 100%"}, {"frequency_cm-1": 231, "symmetry": "A1g", "allowed_in": "Raman", "gruneisen_parameter": null, "slope_cm-1_per_GPa": null, "kinetic_energy_and_motion": "Nb 76%, O 21%"}, {"frequency_cm-1": 237, "symmetry": "Eu", "allowed_in": "infrared", "gruneisen_parameter": null, "slope_cm-1_per_GPa": null, "kinetic_energy_and_motion": "O 82%, Nb 16%"}, {"frequency_cm-1": 262, "symmetry": "Eg", "allowed_in": "Raman", "gruneisen_parameter": null, "slope_cm-1_per_GPa": null, "kinetic_energy_and_motion": "O 64%, Nb 35%"}, {"frequency_cm-1": 311, "symmetry": "A2u", "allowed_in": "infrared", "gruneisen_parameter": null, "slope_cm-1_per_GPa": null, "kinetic_energy_and_motion": "O 68%, Nb 30%"}, {"frequency_cm-1": 319, "symmetry": "Eg", "allowed_in": "Raman", "gruneisen_parameter": null, "slope_cm-1_per_GPa": null, "kinetic_energy_and_motion": "O 71%, Nb 26%"}, {"frequency_cm-1": 382, "symmetry": "Eu", "allowed_in": "infrared", "gruneisen_parameter": null, "slope_cm-1_per_GPa": null, "kinetic_energy_and_motion": "O 99%"}, {"frequency_cm-1": 388, "symmetry": "A1g", "allowed_in": "Raman", "gruneisen_parameter": null, "slope_cm-1_per_GPa": null, "kinetic_energy_and_motion": "O 84%"}, {"frequency_cm-1": 425, "symmetry": "A2u", "allowed_in": "infrared", "gruneisen_parameter": null, "slope_cm-1_per_GPa": null, "kinetic_energy_and_motion": "O 98%"}, {"frequency_cm-1": 449, "symmetry": "Eu", "allowed_in": "infrared", "gruneisen_parameter": null, "slope_cm-1_per_GPa": null, "kinetic_energy_and_motion": "O 98%; stretches Nb–O"}, {"frequency_cm-1": 523, "symmetry": "A2u", "allowed_in": "infrared", "gruneisen_parameter": null, "slope_cm-1_per_GPa": null, "kinetic_energy_and_motion": "O 91%; stretches Nb–O"}, {"frequency_cm-1": 615, "symmetry": "Eu", "allowed_in": "infrared", "gruneisen_parameter": null, "slope_cm-1_per_GPa": null, "kinetic_energy_and_motion": "O 89%; stretches Nb–O"}, {"frequency_cm-1": 634, "symmetry": "Eg", "allowed_in": "Raman", "gruneisen_parameter": null, "slope_cm-1_per_GPa": null, "kinetic_energy_and_motion": "O 88%; stretches Nb–O"}, {"frequency_cm-1": 787, "symmetry": "A2u", "allowed_in": "infrared", "gruneisen_parameter": null, "slope_cm-1_per_GPa": null, "kinetic_energy_and_motion": "O 98%; stretches Nb–O"}, {"frequency_cm-1": 818, "symmetry": "A1g", "allowed_in": "Raman", "gruneisen_parameter": null, "slope_cm-1_per_GPa": null, "kinetic_energy_and_motion": "O 94%; stretches Nb–O"}], "bulk_modulus_GPa": 84, "percent_change_of_axes_for_1_percent_of_volume": {"a": 0.27, "c": 0.46}}, "ground_state": {"method": "r²SCAN", "program": "dft", "energy_above_hull_meV_per_atom": 26, "magnetic_order": "none"}, "notes_on_the_results": {"notes": ["An imaginary frequency means that in r²SCAN the crystal would distort along that vibration. Moving the atoms along the vibration at 96i cm⁻¹ would lower the space group to P321.", "No shift counts as a value, since the structure is unstable as calculated.", "Its harmonic spectrum, by frozen waves, has a mode of 96i cm⁻¹ at Γ, so the crystal may distort at 0 K, and all of this is for the undistorted structure.", "The remaining notes are on the crystal's structure and ground state.", "The crystal lies 26 meV per atom above another structure of this formula, one from the Materials Project in space group P6_3/m."]}, "run_times": {"this_property": ["r²SCAN relaxation in a fixed cell, 5 runs (15 atoms, 240 k-points): from 9 s (1 step) to 15 s (5 steps) on 16 vCPUs (AMD EPYC), summing to 58 s.", "r²SCAN DFPT Γ-point phonons with their ground state, 3 runs (15 atoms, 36 k-points): 26 to 35 s each on 16 vCPUs (Intel Xeon), summing to 88 s.", "Together these used 39 vCPU-minutes."]}}